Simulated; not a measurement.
{"step": "CHCHCC* → CHCC* + CH*", "face": "Cu(111)", "about": "Part of a network of reactions for the thermal atomic layer deposition of Cu on itself. The slab was cut from the crystal at rev-vdW-DF2's lattice (a = 3.608 Å), and is 6.2 Å thick, with its lowest 50% of atoms held. In rev-vdW-DF2's tests of this slab with Cl, CO and an adatom, a finer k-mesh than the energies' moved an energy of adsorption by up to 0.02 eV (1.4%), a wider cell (where the site was the same) by 0.03 eV (2.2%), and more held layers by 0.04 eV (3.0%), where the percentages are of those energies' mean size.", "method": "Plane-wave PAW DFT in our DFT code. rev-vdW-DF2 made the structures and vibrations, from starts that learned potentials proposed, and r²SCAN+rVV10, optB88-vdW and RPBE are single points on those structures. optB88-vdW is close kin to rev-vdW-DF2, so their agreement shows little, and RPBE has no dispersion, so it binds large fragments too weakly. A star marks what is adsorbed. Each fragment is alone in its cell on a clean face, where a film that grows is crowded and rough. Energies are electronic, with no zero-point energy unless they say so. The slab is Cu64, with its lowest 32 atoms held, in a cell of 0.90 nm² by 22.5 Å, with a dipole correction. Its k-mesh is 2×2 shifted for structures and 4×4 shifted for energies, which are extrapolated from a Gaussian smearing of 0.2 eV. Each energy had a search for lower electronic states. rev-vdW-DF2's also tested for a magnet, and the other methods have spin only where it found one. Wavenumbers are with the slab held still, so by the reduced mass the stretch of a bond to one of its atoms is too low, by up to about half where that atom is much the lighter. Reactants and products are each at their lowest found, and apart, from runs that aren't among those timed here. Atoms count as bonded within 1.22 times the sum of their covalent radii plus 0.1 Å, and hollows of different stacking aren't told apart.", "search": "The learned potential PET-MAD began 18 scans and 40 guesses with the bonds half made, and refined the lowest, which it also tried at 24 other places. Another learned potential climbed from 32 copies of the lowest tops. DFT tried 2 of the lowest paths, and a lower one may exist. Moves between sites and conformers are taken to be faster than the step. One calculator jumped between all these structures, which is the likely cause of any warning on its trajectory's energy.", "known_errors": ["Against 15 barriers of small molecules on Ru, Rh, Ir and NiAl, derived from measurements (three are those of functionals that match molecular beams, one of them RPBE), the mean absolute error was 0.41 eV (46% of the mean size) in rev-vdW-DF2, 0.50 (55%) in r²SCAN+rVV10, 0.35 (39%) in optB88-vdW and 0.16 (18%) in RPBE. On average rev-vdW-DF2 put the 7 from the gas 0.56 eV (77%) too low, the 5 splittings on the surface 0.29 eV (31%) too low and the 3 recombinations 0.28 eV (22%) too high. In rev-vdW-DF2, 29 differences between them of over 0.2 eV (0.87 on average) were 58% off, and 86% had the right sign. So rev-vdW-DF2 missed our pass mark (0.2 eV and 25%, with differences under 50% off and 85% right in sign). RPBE met it. Trends between faces are barely tested. No measured case had a halogen, a precursor or a large ligand, or was on Mo or a silicide.", "A random 162 steps were searched again on PET-MAD alone, about three times as hard and from another seed. In rev-vdW-DF2 its top was over 0.1 eV lower (about 14% of a typical barrier) in 24, and that much higher in 11. Only 10 of the lower ones were converged saddles that lead to the products, and those were at most 0.5 eV lower.", "As a test of the program alone, VASP made r²SCAN+rVV10 single points on the same structures for 1099 steps of smaller fragments without spin. Its barriers differed from our DFT code's by a mean 0.004 eV (0.6% of their mean size), and by at most 0.03."], "outcome": "The top is a saddle that was converged on DFT's forces, with a negative curvature along its mode. DFT relaxations from its two sides gave the structures before and after it. Those could stop at 0.05 eV/Å, so either may be a shelf and no true minimum.", "top_above_the_reactants_eV": {"rev-vdW-DF2": 1.94, "r²SCAN+rVV10": 1.92, "optB88-vdW": 1.97, "RPBE": 2.02, "range": "0.10 eV, 5% of their mean size (0.05 eV without RPBE)"}, "reaction_energy_eV": {"rev-vdW-DF2": 1.6, "r²SCAN+rVV10": 1.55, "optB88-vdW": 1.63, "RPBE": 1.65, "range": "0.10 eV, 6% of their mean size (0.08 eV without RPBE)", "signs": "agree"}, "rates": {"about": "By transition-state theory, at kT/h over the highest in free energy of the top and the two sides, with no tunnelling, diffusion or count of equivalent paths. Where two fragments meet, a constant is per site, and is to be multiplied by both coverages. The adsorbate's atoms vibrate harmonically on a rigid slab, with imaginary modes and those under 50 cm⁻¹ raised to that, which understates the entropy of what is loosely bound.", "°C": [200, 300, 400], "forward": {"rev-vdW-DF2_zero_point_change_to_the_top_eV": -0.09, "rev-vdW-DF2_prefactor_over_the_top_at_300_°C_per_s": "2.8e+12", "log10_rate_constant_per_s": {"rev-vdW-DF2": [-7.2, -3.8, -1.3], "r²SCAN+rVV10": [-7.1, -3.6, -1.2], "optB88-vdW": [-7.6, -4.0, -1.5], "RPBE": [-8.1, -4.5, -1.9], "range": [1.0, 0.9, 0.7], "range_without_RPBE": [0.5, 0.4, 0.3]}}, "backward": {"rev-vdW-DF2_zero_point_change_to_the_top_eV": 0.01, "rev-vdW-DF2_prefactor_over_the_top_at_300_°C_per_s": "4.7e+12", "log10_rate_constant_per_s": {"rev-vdW-DF2": [9.0, 9.7, 10.1], "r²SCAN+rVV10": [8.6, 9.3, 9.8], "optB88-vdW": [8.9, 9.6, 10.1], "RPBE": [8.7, 9.4, 9.9], "range": [0.4, 0.4, 0.3], "range_without_RPBE": [0.4, 0.4, 0.3]}}}, "in_rev-vdW-DF2": {"apart": {"CHCHCC*": "C to 3 Cu; C to 1 Cu; C to 2 Cu", "CH*": "C to 3 Cu", "CHCC*": "C to 3 Cu; C to 1 Cu; C to 2 Cu"}, "along_the_path": {"before": {"eV_against_the_top_on_the_structures_mesh": -1.96, "parting_C3–C5_Å": 1.4, "bonded": "C to 3 Cu; C to 1 Cu (×2); C to 2 Cu"}, "top": {"eV_against_the_top_on_the_structures_mesh": 0.0, "parting_C3–C5_Å": 2.36, "bonded": "C to 3 Cu (×2); C to 1 Cu (×2)"}, "after": {"eV_against_the_top_on_the_structures_mesh": -0.09, "parting_C3–C5_Å": 3.02, "bonded": "C to 3 Cu (×2); C to 1 Cu; C to 2 Cu"}}, "at_the_top": {"bonds_to_the_slab_Å": {"C1–Cu(s)": [1.89, 2.09, 2.17], "C2–Cu(s)": [2.15], "C3–Cu(s)": [1.95], "C5–Cu(s)": [1.91, 1.94, 1.94]}, "own_bonds_Å": {"C1–C2": 1.3, "C2–C3": 1.36, "C3–H4": 1.09, "C5–H6": 1.1}, "bader_charge_e": -1.25, "bader_charges_e": {"C1": -0.33, "C2": -0.39, "C3": -0.15, "H4": 0.1, "C5": -0.55, "H6": 0.07}, "work_function_eV": {"clean": 5.02, "with_it": 4.78}, "d_band_centre_of_the_bonded_atoms_when_clean_eV": -2.44, "largest_move_of_a_slab_atom_Å": 0.18, "wavenumbers_cm-1": "133i 178 253 319 340 389 418 434 499 505 570 621 788 975 1125 1723 3024 3103", "structure_Å": "C1 0.00 0.00 1.41; C2 0.92 0.82 1.83; C3 1.93 1.72 1.88; H4 2.20 2.34 2.74; C5 4.01 0.78 1.26; H6 4.11 0.74 2.35; Cu(s) -1.22 -0.66 0.13; Cu(s) 1.40 -0.72 0.04; Cu(s) 0.10 1.67 0.02; Cu(s) 2.74 1.72 0.12; Cu(s) 5.29 1.64 0.09; Cu(s) 3.93 -0.69 0.05"}}, "run_times": ["a search for a fragment's poses with the learned potential PET-MAD (70 atoms): 592 s on 16 vCPUs (Intel Xeon).", "a search for a step's saddles with the learned potential PET-MAD (70 atoms): 425 s on 16 vCPUs (Intel Xeon).", "rev-vdW-DF2 search for a saddle and its ends in our DFT code, with the learned potential PET-MAD choosing the steps (70 atoms): 500 s on 16 vCPUs (AMD EPYC).", "rev-vdW-DF2 relaxation of a slab in our DFT code (64 atoms): 33 s on 16 vCPUs (AMD EPYC).", "rev-vdW-DF2 single point on a slab in our DFT code, with a search for lower electronic states, 3 runs (64 to 70 atoms): 61 to 786 s each on 16 vCPUs (AMD EPYC, Intel Xeon).", "r²SCAN+rVV10 single point on a slab in our DFT code, with a search for lower electronic states, 2 runs (64 to 70 atoms): 156 to 521 s each on 16 vCPUs (AMD EPYC, Intel Xeon).", "optB88-vdW single point on a slab in our DFT code, with a search for lower electronic states, 2 runs (64 to 70 atoms): 51 to 120 s each on 16 vCPUs (AMD EPYC, Intel Xeon).", "RPBE single point on a slab in our DFT code, with a search for lower electronic states, 2 runs (64 to 70 atoms): 42 to 145 s each on 16 vCPUs (AMD EPYC, Intel Xeon).", "searches for saddles and their ends with a learned potential, and not DFT (70 atoms): 13 s on one shared H100.", "rev-vdW-DF2 force constants of an adsorbate by finite differences in our DFT code (70 atoms): 893 s on 16 vCPUs (Intel Xeon)."]}